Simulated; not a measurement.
{"formula": "MgGeSe2", "space_group": "P-3m1", "property": "Seebeck coefficient against doping and temperature", "of": {"carriers": "holes"}, "method": {"name": "Boltzmann equation at a constant relaxation time, on HSE06's bands with spin–orbit coupling, as our own script fitted them to its levels and r²SCAN's", "program": "The DFT code and BoltzTraP2 26.3.1", "known_error": "In our only tests with gaps over 1 eV in r²SCAN, on three oxides and TiCoSb, whose gaps reach 2.2 eV, it fell short of all 14 measured coefficients, typically by a third."}, "notes": ["BoltzTraP2 interpolated the bands from 467 k-points that symmetry leaves distinct, and misses further points near the edges by about 1 meV.", "Each mass is that of one parabolic band with as many holes and the same conductivity or Seebeck coefficient.", "The values without an axis are for grains of all orientations side by side.", "While one sign of carrier conducts, the coefficient depends on how the relaxation time changes with energy, and not on its length. The second set of values has scattering in proportion to the density of states, which in doped crystals missed measurements by more, nearly always falling short, and sometimes had the wrong sign.", "The highest power factor is sought among the dopings of 10¹⁷ to 10²¹ per cm³ that give the coefficient the carriers' own sign, and leave the Fermi level within 0.5 eV of the gap.", "Doping only moves the Fermi level in the static crystal's bands, which is crude at 10²¹ per cm³. Phonon drag and polarons are left out, and whether the crystal can be so doped or so heated isn't calculated.", "The remaining notes are on the crystal's structure and ground state.", "The gap in r²SCAN is typically 20 to 30% too narrow, by our tests."], "caution": "Some of these results are doubtful; see the notes after them.", "structure": {"cell": {"a": 3.927, "c": 6.58}, "sites": [["Mg", "1a", 0, 0, 0], ["Ge", "1b", 0, 0, 0.5], ["Se", "2d", "1/3", "2/3", 0.238]], "relaxed_in": "r²SCAN", "starting_structure": "a calculated one from the Alexandria database"}, "values": {"net_doping_per_cm3": [1e+18, 1e+19, 1e+20, 1e+21], "seebeck_coefficient_microvolt_per_K": {"300 K": [575, 377, 186, 40], "600 K": [649, 451, 254, 79], "900 K": [690, 493, 295, 111]}, "seebeck_coefficient_with_scattering_by_density_of_states_microvolt_per_K": {"300 K": [537, 340, 157, 27], "600 K": [618, 420, 226, 55], "900 K": [647, 461, 265, 81]}, "seebeck_coefficient_by_axis_microvolt_per_K": {"a": {"300 K": [602, 403, 204, 43], "600 K": [665, 467, 268, 85], "900 K": [702, 505, 307, 119]}, "c": {"300 K": [546, 349, 163, 33], "600 K": [626, 428, 233, 65], "900 K": [668, 470, 274, 93]}}, "conductivity_over_relaxation_time_1e18_per_ohm_m_s": {"300 K": [0.045, 0.45, 4.7, 50], "600 K": [0.048, 0.49, 4.9, 49], "900 K": [0.049, 0.49, 4.9, 47]}, "conductivity_over_relaxation_time_by_axis_1e18_per_ohm_m_s": {"a": {"300 K": [0.035, 0.35, 4.0, 51], "600 K": [0.044, 0.44, 4.6, 51], "900 K": [0.047, 0.47, 4.8, 50]}, "c": {"300 K": [0.066, 0.66, 6.2, 47], "600 K": [0.058, 0.57, 5.6, 45], "900 K": [0.052, 0.52, 5.1, 42]}}, "undoped_seebeck_coefficient_microvolt_per_K": {"900 K": -340}, "undoped_seebeck_coefficient_with_scattering_by_density_of_states_microvolt_per_K": {"900 K": -694}, "undoped_seebeck_coefficient_by_axis_microvolt_per_K": {"a": {"900 K": -350}, "c": {"900 K": -319}}, "undoped_conductivity_over_relaxation_time_1e18_per_ohm_m_s": {"900 K": 0.0026}, "undoped_conductivity_over_relaxation_time_by_axis_1e18_per_ohm_m_s": {"a": {"900 K": 0.0027}, "c": {"900 K": 0.0024}}, "undoped_carriers_of_each_sign_per_cm3": {"900 K": 1.6e+16}, "fermi_level_below_the_valence_band_top_eV": {"300 K": [-0.11, -0.05, 0.02, 0.22], "600 K": [-0.27, -0.15, -0.02, 0.21], "900 K": [-0.44, -0.26, -0.07, 0.2]}, "conductivity_mass_in_electron_masses": {"300 K": [0.63, 0.62, 0.59, 0.57], "600 K": [0.58, 0.58, 0.57, 0.58], "900 K": [0.58, 0.58, 0.58, 0.6]}, "seebeck_mass_in_electron_masses": {"300 K": [1.9, 1.9, 1.8, 1.3], "600 K": [1.7, 1.7, 1.6, 1.4], "900 K": [1.5, 1.5, 1.5, 1.4]}, "highest_power_factor_over_relaxation_time_1e10_W_per_m_K2_s": {"300 K": 18, "600 K": 40, "900 K": 64}, "doping_at_that_power_factor_per_cm3": {"300 K": 2e+20, "600 K": 3e+20, "900 K": 5e+20}, "seebeck_coefficient_at_that_power_factor_microvolt_per_K": {"300 K": 139, "600 K": 156, "900 K": 159}, "gap_of_these_bands_eV": 1.33}, "ground_state": {"method": "r²SCAN", "program": "dft", "energy_above_hull_meV_per_atom": 142, "magnetic_order": "none"}, "notes_on_the_results": {"notes": ["The bands are r²SCAN's, corrected by a fit to HSE06's own levels at 53 k-points. Near the edges the fit misses a point that is left out of it by about 1 meV, on average.", "The bands have a gap of 1.33 eV, against a gap of 1.11 eV in r²SCAN with spin–orbit coupling.", "Within 0.3 eV of their top, the valence bands have maxima at A (one valley). Valleys with a barrier of under 15 meV between them count as one.", "At 900 K and light doping, the undoped crystal's own electrons and holes shrink the second set's values, which then hang on the gap.", "The undoped values hang on the gap, and the coefficient above all on the assumption that electrons and holes have the same relaxation time. At 900 K they hold only for a perfect crystal, since a real one's defects can outnumber so few carriers. At 300 and 600 K the gap is too wide for the sums to give them."]}, "run_times": {"this_property": ["r²SCAN+SOC single point with band energies, 6 runs (4 atoms, 144 k-points): from 7 s (bands at 12 k-points) to 15 s (bands at 22 k-points) on 4 vCPUs (Intel Xeon), summing to 69 s.", "r²SCAN+SOC single point with band energies, 3 runs (4 atoms, 144 k-points): from 11 s (bands at 174 k-points) to 14 s (bands at 132 k-points) on 16 vCPUs (Intel Xeon), summing to 36 s.", "Gaussian-process model of a hybrid's correction to the bands, 3 runs: 1 s each on 4 vCPUs (Intel Xeon), summing to 3 s.", "HSE06+SOC single point with band energies, 2 runs (4 atoms, 108 k-points, light settings): 46 s (bands at 15 k-points) and 1.8 min (bands at 19 k-points) on 16 vCPUs (Intel Xeon).", "BoltzTraP2, band interpolation and Boltzmann transport (4 atoms, 3 bands, 467 irreducible k-points): 24 s on 4 vCPUs (Intel Xeon).", "BoltzTraP2, band interpolation and search for valleys (4 atoms, 3 bands, 467 irreducible k-points): 24 s on 4 vCPUs (Intel Xeon).", "Together these used 59 vCPU-minutes."]}}